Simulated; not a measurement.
{"series": "interstitial H in a stack of orthorhombic Hf₀.₅Zr₀.₅O₂(100) on amorphous SiO₂, by its depth at interface 2, orthorhombic Hf₀.₅Zr₀.₅O₂(100) over amorphous SiO₂", "what_changes": "its depth, and with it the local bonds and strain, and the potential of any built-in field, which in a glass is an accident of this small cell", "about": "These values are gathered from the members' own records, and the series may have further members that aren't given here. A pair of members is compared in the methods that have both. The methods disagree on it if two put it in opposite orders, each by more than any stated margin, and it's otherwise too close to tell if one is within that margin. Signs are counted likewise. A percentage is null where the mean size is within the margin. Agreement between methods doesn't show that they're right.", "quantities": [{"quantity": "the formation energy of charge 0, in eV, with atoms exchanged with their elements"}, {"quantity": "the level +1/0, in eV over the valence edge of orthorhombic Hf₀.₅Zr₀.₅O₂", "methods_and_checks": ["Plane-wave PAW DFT, with waves that fade out about a cutoff of 510 eV and end at 561, the one k-point (¼, ¼, ¼) and 0.01 eV of Gaussian smearing. The meta-GGA r²SCAN and the screened hybrid HSE06 each relaxed all the atoms, at a fixed lattice. Each cell is a periodic stack of 200 to 350 atoms or so, and a charge's images are corrected for in a model of layered dielectrics. Each charge has the lowest form that a search found near that site with the charge kept at the defect. Where a level lies outside the stack's gap, one of its charges is only metastable, and may lie several eV over a form that gives its carrier to the bands. A layer's band edges are calculated apart, in the same functional on a k-mesh, and lined up by the potential at its inner atoms. They are the bulk material's, and lack a thin layer's confinement, though a monolayer's are those of the lone sheet. A crystal's have r²SCAN's shift from spin–orbit coupling, which nothing else has, and a glass's lie in the tails of its bands. Against 10 measured levels of dangling bonds at Si and SiC under SiO₂, HSE06 was 0.58 eV off on average (28% of the gap). That failed our check, as it did no better between like cases than predicting no change. On Si its +1/0 levels were on average 0.31 eV too low (28%), and its 0/−1 levels 0.13 eV too high (12%). On SiC those of a C adatom over a second-layer C, which may not be the measured centre, were 2.01 eV too high (62%). Against 46 measured levels of main-group defects in bulk crystals, placed in the middle of such stacks' channels, HSE06 gave a value for 43, and was 0.13 eV off on average (7% of the gap). That missed our marks, but beat predicting no change between like cases. Against 24 measured levels of transition metals placed likewise, HSE06 was 0.18 eV off on average (13% of the gap). That passed our check. Against 9 measured levels in insulators, which are less surely assigned, HSE06 gave a value for 7, and was 0.54 eV off on average (8% of the insulator's calculated gap), mostly too low. That missed our marks, but beat predicting no change between like cases. Against 36 measured valence offsets at insulators, HSE06 was 0.73 eV off on average (36% of their size), mostly too low. That missed our marks, but beat predicting no change between like cases. HSE06's isotropic hyperfine couplings were a median of 22% from 9 measured ones. That missed our marks, but beat predicting no change between like cases."], "members": [{"member": "in charge +1, 2.1 Å into the amorphous SiO₂ from interface 2, orthorhombic Hf₀.₅Zr₀.₅O₂(100) over amorphous SiO₂; in charge 0, 2.7 Å into the amorphous SiO₂ from interface 2, orthorhombic Hf₀.₅Zr₀.₅O₂(100) over amorphous SiO₂ (started beside O230)", "note": "In HSE06 these two charges are never the lowest together. In charge 0 the atoms ended in different forms in HSE06 and r²SCAN, so part of their difference is one of structure.", "HSE06": 6.54, "HISS": 7.2, "TASK": 5.89, "r²SCAN": 5.68}, {"member": "in charge +1, 1.0 Å into the amorphous SiO₂ from interface 2, orthorhombic Hf₀.₅Zr₀.₅O₂(100) over amorphous SiO₂; in charge 0, 2.7 Å into the amorphous SiO₂ from interface 2, orthorhombic Hf₀.₅Zr₀.₅O₂(100) over amorphous SiO₂ (started beside O223)", "note": "In HSE06 these two charges are never the lowest together. In charge 0 the atoms ended in different forms in HSE06 and r²SCAN, so part of their difference is one of structure.", "HSE06": 6.69, "HISS": 7.39, "TASK": 6.13, "r²SCAN": 5.86}, {"member": "in charge +1, 0.4 Å into the orthorhombic Hf₀.₅Zr₀.₅O₂ from interface 2, orthorhombic Hf₀.₅Zr₀.₅O₂(100) over amorphous SiO₂; in charge 0, 2.8 Å into the amorphous SiO₂ from interface 2, orthorhombic Hf₀.₅Zr₀.₅O₂(100) over amorphous SiO₂ (started beside O204)", "note": "In HSE06 these two charges are never the lowest together. In charge 0 the atoms ended in different forms in HSE06 and r²SCAN, so part of their difference is one of structure.", "HSE06": 5.09, "HISS": 5.7, "TASK": 4.27, "r²SCAN": 4.22}, {"member": "in charge +1, 0.4 Å into the orthorhombic Hf₀.₅Zr₀.₅O₂ from interface 2, orthorhombic Hf₀.₅Zr₀.₅O₂(100) over amorphous SiO₂; in charge 0, 2.8 Å into the amorphous SiO₂ from interface 2, orthorhombic Hf₀.₅Zr₀.₅O₂(100) over amorphous SiO₂ (started beside O258)", "note": "In HSE06 these two charges are never the lowest together. In charge 0 the atoms ended in different forms in HSE06 and r²SCAN, so part of their difference is one of structure.", "HSE06": 5.09, "HISS": 5.7, "TASK": 4.27, "r²SCAN": 4.22}, {"member": "in charge +1, 2.2 Å into the orthorhombic Hf₀.₅Zr₀.₅O₂ from interface 2, orthorhombic Hf₀.₅Zr₀.₅O₂(100) over amorphous SiO₂; in charge 0, 4.1 Å into the orthorhombic Hf₀.₅Zr₀.₅O₂ from interface 2, orthorhombic Hf₀.₅Zr₀.₅O₂(100) over amorphous SiO₂ (started beside O91)", "note": "In HSE06 these two charges are never the lowest together. In HSE06's charge 0 the H is no atom or hydride, but still a proton on an anion, and each electron beyond charge +1 lies on the stack's own atoms beside it.", "HSE06": 5.82, "HISS": 6.64, "TASK": 5.49, "r²SCAN": 4.97}, {"member": "in charge +1, 4.0 Å into the orthorhombic Hf₀.₅Zr₀.₅O₂ from interface 2, orthorhombic Hf₀.₅Zr₀.₅O₂(100) over amorphous SiO₂; in charge 0, 4.0 Å into the orthorhombic Hf₀.₅Zr₀.₅O₂ from interface 2, orthorhombic Hf₀.₅Zr₀.₅O₂(100) over amorphous SiO₂ (started beside O60)", "note": "In HSE06 these two charges are never the lowest together. In HSE06's charge 0 the H is no atom or hydride, but still a proton on an anion, and each electron beyond charge +1 lies on the stack's own atoms beside it.", "HSE06": 4.96, "HISS": 5.66, "TASK": 4.66, "r²SCAN": 4.15}], "agreement": {"margin": 0.05, "HISS against HSE06": {"on_each_member's_sign": {"agree": 6, "disagree": 0}, "on_each_pair's_order": {"agree": 12, "disagree": 0, "too_close_to_tell": 3}, "mean_difference": 0.683, "mean_absolute_difference_as_percent_of_the_mean_size": 12.0, "mean_absolute_difference_in_changes_between_members_as_percent_of_their_mean_size": 9.9}, "TASK against HSE06": {"on_each_member's_sign": {"agree": 6, "disagree": 0}, "on_each_pair's_order": {"agree": 12, "disagree": 2, "too_close_to_tell": 1}, "mean_difference": -0.58, "mean_absolute_difference_as_percent_of_the_mean_size": 10.2, "mean_absolute_difference_in_changes_between_members_as_percent_of_their_mean_size": 30.3}, "r²SCAN against HSE06": {"on_each_member's_sign": {"agree": 6, "disagree": 0}, "on_each_pair's_order": {"agree": 14, "disagree": 0, "too_close_to_tell": 1}, "mean_difference": -0.848, "mean_absolute_difference_as_percent_of_the_mean_size": 14.9, "mean_absolute_difference_in_changes_between_members_as_percent_of_their_mean_size": 3.1}}}, {"quantity": "the formation energy of charge +1, in eV, with atoms exchanged with their elements and the Fermi level at the valence edge of orthorhombic Hf₀.₅Zr₀.₅O₂"}, {"quantity": "the level 0/−1, in eV over the valence edge of orthorhombic Hf₀.₅Zr₀.₅O₂", "methods_and_checks": ["Plane-wave PAW DFT, with waves that fade out about a cutoff of 510 eV and end at 561, the one k-point (¼, ¼, ¼) and 0.01 eV of Gaussian smearing. The meta-GGA r²SCAN and the screened hybrid HSE06 each relaxed all the atoms, at a fixed lattice. Each cell is a periodic stack of 200 to 350 atoms or so, and a charge's images are corrected for in a model of layered dielectrics. Each charge has the lowest form that a search found near that site with the charge kept at the defect. Where a level lies outside the stack's gap, one of its charges is only metastable, and may lie several eV over a form that gives its carrier to the bands. A layer's band edges are calculated apart, in the same functional on a k-mesh, and lined up by the potential at its inner atoms. They are the bulk material's, and lack a thin layer's confinement, though a monolayer's are those of the lone sheet. A crystal's have r²SCAN's shift from spin–orbit coupling, which nothing else has, and a glass's lie in the tails of its bands. Against 10 measured levels of dangling bonds at Si and SiC under SiO₂, HSE06 was 0.58 eV off on average (28% of the gap). That failed our check, as it did no better between like cases than predicting no change. On Si its +1/0 levels were on average 0.31 eV too low (28%), and its 0/−1 levels 0.13 eV too high (12%). On SiC those of a C adatom over a second-layer C, which may not be the measured centre, were 2.01 eV too high (62%). Against 46 measured levels of main-group defects in bulk crystals, placed in the middle of such stacks' channels, HSE06 gave a value for 43, and was 0.13 eV off on average (7% of the gap). That missed our marks, but beat predicting no change between like cases. Against 24 measured levels of transition metals placed likewise, HSE06 was 0.18 eV off on average (13% of the gap). That passed our check. Against 9 measured levels in insulators, which are less surely assigned, HSE06 gave a value for 7, and was 0.54 eV off on average (8% of the insulator's calculated gap), mostly too low. That missed our marks, but beat predicting no change between like cases. Against 36 measured valence offsets at insulators, HSE06 was 0.73 eV off on average (36% of their size), mostly too low. That missed our marks, but beat predicting no change between like cases. HSE06's isotropic hyperfine couplings were a median of 22% from 9 measured ones. That missed our marks, but beat predicting no change between like cases."], "members": [{"member": "in charge 0, 2.8 Å into the amorphous SiO₂ from interface 2, orthorhombic Hf₀.₅Zr₀.₅O₂(100) over amorphous SiO₂; in charge −1, 0.4 Å into the amorphous SiO₂ from interface 2, orthorhombic Hf₀.₅Zr₀.₅O₂(100) over amorphous SiO₂ (started beside O204)", "note": "In HSE06 these two charges are never the lowest together. In charge 0 the atoms ended in different forms in HSE06 and r²SCAN, so part of their difference is one of structure.", "HSE06": 2.34, "HISS": 3.02, "TASK": 2.05, "r²SCAN": 1.55}, {"member": "in charge 0, 2.8 Å into the amorphous SiO₂ from interface 2, orthorhombic Hf₀.₅Zr₀.₅O₂(100) over amorphous SiO₂; in charge −1, 0.4 Å into the amorphous SiO₂ from interface 2, orthorhombic Hf₀.₅Zr₀.₅O₂(100) over amorphous SiO₂ (started beside O258)", "note": "In HSE06 these two charges are never the lowest together. In charge 0 the atoms ended in different forms in HSE06 and r²SCAN, so part of their difference is one of structure.", "HSE06": 2.34, "HISS": 3.03, "TASK": 2.05, "r²SCAN": 1.55}, {"member": "in charge 0, 2.7 Å into the amorphous SiO₂ from interface 2, orthorhombic Hf₀.₅Zr₀.₅O₂(100) over amorphous SiO₂; in charge −1, 0.4 Å into the amorphous SiO₂ from interface 2, orthorhombic Hf₀.₅Zr₀.₅O₂(100) over amorphous SiO₂ (started beside O230)", "note": "In HSE06 these two charges are never the lowest together. In charge 0 the atoms ended in different forms in HSE06 and r²SCAN, so part of their difference is one of structure.", "HSE06": 2.34, "HISS": 3.03, "TASK": 2.05, "r²SCAN": 1.55}, {"member": "in charge 0, 2.7 Å into the amorphous SiO₂ from interface 2, orthorhombic Hf₀.₅Zr₀.₅O₂(100) over amorphous SiO₂; in charge −1, 0.4 Å into the amorphous SiO₂ from interface 2, orthorhombic Hf₀.₅Zr₀.₅O₂(100) over amorphous SiO₂ (started beside O223)", "note": "In HSE06 these two charges are never the lowest together. In charge 0 the atoms ended in different forms in HSE06 and r²SCAN, so part of their difference is one of structure.", "HSE06": 2.34, "HISS": 3.02, "TASK": 2.05, "r²SCAN": 1.55}, {"member": "in charge 0, 4.0 Å into the orthorhombic Hf₀.₅Zr₀.₅O₂ from interface 2, orthorhombic Hf₀.₅Zr₀.₅O₂(100) over amorphous SiO₂; in charge −1, 3.4 Å into the orthorhombic Hf₀.₅Zr₀.₅O₂ from interface 2, orthorhombic Hf₀.₅Zr₀.₅O₂(100) over amorphous SiO₂ (started beside O60)", "note": "In HSE06 these two charges are never the lowest together. In HSE06's charge 0 the H is no atom or hydride, but still a proton on an anion, and each electron beyond charge +1 lies on the stack's own atoms beside it.", "HSE06": 2.95, "HISS": 3.57, "TASK": 2.43, "r²SCAN": 2.16}, {"member": "in charge 0, 4.1 Å into the orthorhombic Hf₀.₅Zr₀.₅O₂ from interface 2, orthorhombic Hf₀.₅Zr₀.₅O₂(100) over amorphous SiO₂; in charge −1, 4.1 Å into the orthorhombic Hf₀.₅Zr₀.₅O₂ from interface 2, orthorhombic Hf₀.₅Zr₀.₅O₂(100) over amorphous SiO₂ (started beside O91)", "note": "In HSE06 these two charges are never the lowest together. In HSE06's charge 0 the H is no atom or hydride, but still a proton on an anion, and each electron beyond charge +1 lies on the stack's own atoms beside it.", "HSE06": 2.58, "HISS": 3.12, "TASK": 1.83, "r²SCAN": 1.78}], "agreement": {"margin": 0.05, "HISS against HSE06": {"on_each_member's_sign": {"agree": 6, "disagree": 0}, "on_each_pair's_order": {"agree": 9, "disagree": 0, "too_close_to_tell": 6}, "mean_difference": 0.65, "mean_absolute_difference_as_percent_of_the_mean_size": 26.2, "mean_absolute_difference_in_changes_between_members_as_percent_of_their_mean_size": 25.5}, "TASK against HSE06": {"on_each_member's_sign": {"agree": 6, "disagree": 0}, "on_each_pair's_order": {"agree": 5, "disagree": 4, "too_close_to_tell": 6}, "mean_difference": -0.405, "mean_absolute_difference_as_percent_of_the_mean_size": 16.3, "mean_absolute_difference_in_changes_between_members_as_percent_of_their_mean_size": 79.3}, "r²SCAN against HSE06": {"on_each_member's_sign": {"agree": 6, "disagree": 0}, "on_each_pair's_order": {"agree": 9, "disagree": 0, "too_close_to_tell": 6}, "mean_difference": -0.792, "mean_absolute_difference_as_percent_of_the_mean_size": 31.9, "mean_absolute_difference_in_changes_between_members_as_percent_of_their_mean_size": 1.3}}}, {"quantity": "the level +1/−1, in eV over the valence edge of orthorhombic Hf₀.₅Zr₀.₅O₂", "methods_and_checks": ["Plane-wave PAW DFT, with waves that fade out about a cutoff of 510 eV and end at 561, the one k-point (¼, ¼, ¼) and 0.01 eV of Gaussian smearing. The meta-GGA r²SCAN and the screened hybrid HSE06 each relaxed all the atoms, at a fixed lattice. Each cell is a periodic stack of 200 to 350 atoms or so, and a charge's images are corrected for in a model of layered dielectrics. Each charge has the lowest form that a search found near that site with the charge kept at the defect. Where a level lies outside the stack's gap, one of its charges is only metastable, and may lie several eV over a form that gives its carrier to the bands. A layer's band edges are calculated apart, in the same functional on a k-mesh, and lined up by the potential at its inner atoms. They are the bulk material's, and lack a thin layer's confinement, though a monolayer's are those of the lone sheet. A crystal's have r²SCAN's shift from spin–orbit coupling, which nothing else has, and a glass's lie in the tails of its bands. Against 10 measured levels of dangling bonds at Si and SiC under SiO₂, HSE06 was 0.58 eV off on average (28% of the gap). That failed our check, as it did no better between like cases than predicting no change. On Si its +1/0 levels were on average 0.31 eV too low (28%), and its 0/−1 levels 0.13 eV too high (12%). On SiC those of a C adatom over a second-layer C, which may not be the measured centre, were 2.01 eV too high (62%). Against 46 measured levels of main-group defects in bulk crystals, placed in the middle of such stacks' channels, HSE06 gave a value for 43, and was 0.13 eV off on average (7% of the gap). That missed our marks, but beat predicting no change between like cases. Against 24 measured levels of transition metals placed likewise, HSE06 was 0.18 eV off on average (13% of the gap). That passed our check. Against 9 measured levels in insulators, which are less surely assigned, HSE06 gave a value for 7, and was 0.54 eV off on average (8% of the insulator's calculated gap), mostly too low. That missed our marks, but beat predicting no change between like cases. Against 36 measured valence offsets at insulators, HSE06 was 0.73 eV off on average (36% of their size), mostly too low. That missed our marks, but beat predicting no change between like cases. HSE06's isotropic hyperfine couplings were a median of 22% from 9 measured ones. That missed our marks, but beat predicting no change between like cases."], "members": [{"member": "in charge +1, 2.1 Å into the amorphous SiO₂ from interface 2, orthorhombic Hf₀.₅Zr₀.₅O₂(100) over amorphous SiO₂; in charge −1, 0.4 Å into the amorphous SiO₂ from interface 2, orthorhombic Hf₀.₅Zr₀.₅O₂(100) over amorphous SiO₂ (started beside O230)", "note": "In charge 0 the atoms ended in different forms in HSE06 and r²SCAN, so part of their difference is one of structure.", "HSE06": 4.44, "HISS": 5.11, "TASK": 3.97, "r²SCAN": 3.61}, {"member": "in charge +1, 1.0 Å into the amorphous SiO₂ from interface 2, orthorhombic Hf₀.₅Zr₀.₅O₂(100) over amorphous SiO₂; in charge −1, 0.4 Å into the amorphous SiO₂ from interface 2, orthorhombic Hf₀.₅Zr₀.₅O₂(100) over amorphous SiO₂ (started beside O223)", "note": "In charge 0 the atoms ended in different forms in HSE06 and r²SCAN, so part of their difference is one of structure.", "HSE06": 4.52, "HISS": 5.21, "TASK": 4.09, "r²SCAN": 3.7}, {"member": "in charge +1, 1.4 Å into the amorphous SiO₂ from interface 2, orthorhombic Hf₀.₅Zr₀.₅O₂(100) over amorphous SiO₂; in charge −1, 1.1 Å into the orthorhombic Hf₀.₅Zr₀.₅O₂ from interface 2, orthorhombic Hf₀.₅Zr₀.₅O₂(100) over amorphous SiO₂ (started beside O122)", "HSE06": 4.66, "HISS": 5.38, "TASK": 4.02, "r²SCAN": 3.82}, {"member": "in charge +1, 0.4 Å into the orthorhombic Hf₀.₅Zr₀.₅O₂ from interface 2, orthorhombic Hf₀.₅Zr₀.₅O₂(100) over amorphous SiO₂; in charge −1, 0.4 Å into the amorphous SiO₂ from interface 2, orthorhombic Hf₀.₅Zr₀.₅O₂(100) over amorphous SiO₂ (started beside O204)", "note": "In charge 0 the atoms ended in different forms in HSE06 and r²SCAN, so part of their difference is one of structure.", "HSE06": 3.72, "HISS": 4.36, "TASK": 3.16, "r²SCAN": 2.89}, {"member": "in charge +1, 0.4 Å into the orthorhombic Hf₀.₅Zr₀.₅O₂ from interface 2, orthorhombic Hf₀.₅Zr₀.₅O₂(100) over amorphous SiO₂; in charge −1, 0.4 Å into the amorphous SiO₂ from interface 2, orthorhombic Hf₀.₅Zr₀.₅O₂(100) over amorphous SiO₂ (started beside O258)", "note": "In charge 0 the atoms ended in different forms in HSE06 and r²SCAN, so part of their difference is one of structure.", "HSE06": 3.72, "HISS": 4.36, "TASK": 3.16, "r²SCAN": 2.89}, {"member": "in charge +1, 2.2 Å into the orthorhombic Hf₀.₅Zr₀.₅O₂ from interface 2, orthorhombic Hf₀.₅Zr₀.₅O₂(100) over amorphous SiO₂; in charge −1, 4.1 Å into the orthorhombic Hf₀.₅Zr₀.₅O₂ from interface 2, orthorhombic Hf₀.₅Zr₀.₅O₂(100) over amorphous SiO₂ (started beside O91)", "note": "In HSE06's charge 0 the H is no atom or hydride, but still a proton on an anion, and each electron beyond charge +1 lies on the stack's own atoms beside it.", "HSE06": 4.2, "HISS": 4.88, "TASK": 3.66, "r²SCAN": 3.38}, {"member": "in charge +1, 4.0 Å into the orthorhombic Hf₀.₅Zr₀.₅O₂ from interface 2, orthorhombic Hf₀.₅Zr₀.₅O₂(100) over amorphous SiO₂; in charge −1, 3.4 Å into the orthorhombic Hf₀.₅Zr₀.₅O₂ from interface 2, orthorhombic Hf₀.₅Zr₀.₅O₂(100) over amorphous SiO₂ (started beside O60)", "note": "In HSE06's charge 0 the H is no atom or hydride, but still a proton on an anion, and each electron beyond charge +1 lies on the stack's own atoms beside it.", "HSE06": 3.95, "HISS": 4.61, "TASK": 3.54, "r²SCAN": 3.16}], "agreement": {"margin": 0.05, "HISS against HSE06": {"on_each_member's_sign": {"agree": 7, "disagree": 0}, "on_each_pair's_order": {"agree": 20, "disagree": 0, "too_close_to_tell": 1}, "mean_difference": 0.671, "mean_absolute_difference_as_percent_of_the_mean_size": 16.1, "mean_absolute_difference_in_changes_between_members_as_percent_of_their_mean_size": 7.3}, "TASK against HSE06": {"on_each_member's_sign": {"agree": 7, "disagree": 0}, "on_each_pair's_order": {"agree": 18, "disagree": 1, "too_close_to_tell": 2}, "mean_difference": -0.516, "mean_absolute_difference_as_percent_of_the_mean_size": 12.4, "mean_absolute_difference_in_changes_between_members_as_percent_of_their_mean_size": 21.2}, "r²SCAN against HSE06": {"on_each_member's_sign": {"agree": 7, "disagree": 0}, "on_each_pair's_order": {"agree": 20, "disagree": 0, "too_close_to_tell": 1}, "mean_difference": -0.823, "mean_absolute_difference_as_percent_of_the_mean_size": 19.7, "mean_absolute_difference_in_changes_between_members_as_percent_of_their_mean_size": 3.7}}}, {"quantity": "the formation energy of charge −1, in eV, with atoms exchanged with their elements and the Fermi level at the valence edge of orthorhombic Hf₀.₅Zr₀.₅O₂"}]}